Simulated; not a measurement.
{"formula": "LaSc2Cu2Ga2", "space_group": "R-3m", "property": "Bader charges", "method": {"name": "r²SCAN, with Bader's analysis of the density", "program": "our DFT code", "known_error": "In our tests on over 100 crystals, our DFT code's and VASP's mean charges of an element differed by 0.01 e in the median, and by about 0.3 e at most, in perchlorates, where our DFT code's match a calculation with all the electrons."}, "notes": ["A Bader charge is not an oxidation state: in a salt it's usually smaller, and in an alloy it also counts how the atoms share the space.", "Our own script averages the atoms' charges, and gives any maximum of the density on a bond between two like atoms of a non-metal or metalloid to those atoms.", "Electrons between the atoms, as in an electride, count as an atom's unless the density has a maximum there."], "structure": {"cell": {"a": 4.345, "c": 25.942}, "sites": [["La", "3a", 0, 0, 0], ["Sc", "6c", 0, 0, 0.1313], ["Cu", "6c", 0, 0, 0.4227], ["Ga", "6c", 0, 0, 0.2496]], "relaxed_in": "r²SCAN", "starting_structure": "a calculated one from the Alexandria database"}, "values": {"mean_charges_e": {"La": 1.5, "Sc": 1.38, "Cu": -0.86, "Ga": -1.28}, "mean_basin_volumes_Å3": {"La": 24.6, "Sc": 12.7, "Cu": 20.5, "Ga": 25.2}}, "ground_state": {"method": "r²SCAN", "program": "our DFT code", "energy_above_hull_meV_per_atom": 46, "magnetic_order": "none"}, "run_times": {"this_property": ["Our DFT code, r²SCAN single point with Bader charges (7 atoms, 722 k-points): 25 s on 4 vCPUs (AMD EPYC)."]}}